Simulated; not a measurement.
{"formula": "C10H6I2", "space_group": "Cc", "property": "band gap under pressure", "method": {"name": "r²SCAN+rVV10, from cells of slightly less and more volume with the shape and atoms relaxed, at 0 K", "program": "dft", "known_error": "In our tests of r²SCAN on nine mostly stiff crystals without moments, the gap's dE/d ln V was on average 1.0 eV from the measured one and its dE/dP 7 meV per GPa, though a soft crystal's error per GPa can be many times that."}, "notes": ["Its molecules, chains or layers are only weakly bound to one another, so the modulus, and any slope per GPa, is rough.", "The slopes leave out spin–orbit coupling, which can change them."], "caution": "Some of these results are doubtful; see the notes after them.", "structure": {"cell": {"a": 7.44, "b": 23.737, "c": 5.518, "beta": 97.15}, "sites": [["C", "4a", 0, 0.0546, 0], ["C", "4a", 0.0104, 0.1305, 0.3218], ["C", "4a", 0.0565, 0.3468, 0.4522], ["C", "4a", 0.1599, 0.0623, 0.8981], ["C", "4a", 0.1726, 0.1583, 0.3009], ["C", "4a", 0.2942, 0.1022, 0.9554], ["C", "4a", 0.299, 0.1477, 0.1421], ["C", "4a", 0.4348, 0.4151, 0.6868], ["C", "4a", 0.455, 0.1077, 0.8482], ["C", "4a", 0.4619, 0.1771, 0.1301], ["H", "4a", 0.1858, 0.3327, 0.4047], ["H", "4a", 0.1838, 0.0328, 0.7543], ["H", "4a", 0.2053, 0.1931, 0.427], ["H", "4a", 0.3042, 0.4289, 0.7336], ["H", "4a", 0.4147, 0.4797, 0.424], ["H", "4a", 0.4325, 0.3532, 0.9603], ["I", "4a", 0.0323, 0.4456, 0.0804], ["I", "4a", 0.0579, 0.2561, 0.8518]], "relaxed_in": "r²SCAN+rVV10", "starting_structure": "a measured one from the Crystallography Open Database"}, "values": {"gap_slope_with_pressure_meV_per_GPa": -82.9, "gap_slope_with_log_volume_eV": 0.93, "least_direct_gap_slope_with_log_volume_eV": 0.56, "hydrostatic_bulk_modulus_GPa": 11.2}, "ground_state": {"method": "r²SCAN+rVV10", "program": "dft", "energy_above_hull_meV_per_atom": 269, "band_gap_eV": 1.49, "band_gap_with_spin_orbit_eV": 1.48, "magnetic_order": "none"}, "notes_on_the_results": {"notes": ["With 2% less and more volume (steps of 0.02 in ln V), and the shape and atoms relaxed, the pressure changes by +0.25 and −0.20 GPa, which is a bulk modulus of 11.2 GPa. Each 1% of volume changes a by 0.32%, b by 0.16% and c by 0.49%, and the angles too.", "The r²SCAN+rVV10 gap changes by −19 meV when squeezed and by +18 meV when stretched, so dE/d ln V is 0.93 eV and dE/dP is −82.9 meV per GPa.", "The least direct gap changes by −11 meV when squeezed and by +11 meV when stretched, so its dE/d ln V is 0.56 eV and its dE/dP is −50.1 meV per GPa.", "A slope of under 1 eV in the volume is within the method's error, so even its sign is unsure.", "The remaining notes are on the crystal's structure and ground state.", "In our tests on crystals of molecules, so narrow a gap in r²SCAN+rVV10 was typically 25 to 40% narrower than HSE06's, which may itself be too narrow."]}, "run_times": {"this_property": ["r²SCAN+rVV10 relaxation in a fixed cell, 9 runs (36 atoms, 80 k-points): from 21 s to 76 s (both of those: 1 step) on 16 vCPUs, summing to 7.1 min.", "r²SCAN+rVV10 single point with band energies, 3 runs (36 atoms, 18 k-points): from 16 s (bands at 37 k-points) to 18 s (bands at 34 k-points) on 16 vCPUs (Intel Xeon), summing to 52 s.", "Together these used 2.1 vCPU-hours."]}}